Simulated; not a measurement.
{"material": "amorphous Ga₂₆Ge₂₅Se₄₉", "nominal_atomic_percent": {"Ga": 26.0, "Ge": 25.0, "Se": 49.0}, "how_its_cells_were_made": "A learned potential (a NEP) cooled 6 melts of about 100 atoms (starting temperature 1200 K) at 0.7 K/ps, under 0.3 GPa, and another, PET-MAD, annealed them. VASP, in r²SCAN+rVV10 without spin, then relaxed each glass's atoms and volume at 0 K. The melts were cooled under a load, which was chosen to bring six trial glasses near their measured densities. So fast a quench leaves more disorder than a real glass has, and the composition may really crystallise or unmix.", "cell": "Number 3 of 6. One cell's values scatter about the glass's.", "atoms_in_the_cell": {"Ga": 26, "Ge": 25, "Se": 49}, "structure": {"method": "A learned potential's quench, last relaxed in r²SCAN+rVV10 by our DFT code.", "cubic_cell_side_angstrom": 13.662, "positions_angstrom": {"Ga": [[13.34, 0.75, 9.51], [8.35, 8.81, 12.61], [11.73, 10.72, 12.92], [13.19, 0.24, 13.4], [8.57, 7.33, 9.56], [0.95, 5.48, 3.02], [1.95, 11.24, 12.57], [10.91, 7.61, 6.89], [9.01, 1.52, 4.01], [8.74, 11.92, 9.78], [7.61, 4.5, 12.65], [6.91, 1.69, 10.27], [10.85, 3.26, 6.79], [5.13, 12.08, 9.69], [8.9, 13.22, 7.66], [4.85, 12.39, 6.48], [6.59, 7.91, 2.16], [8.77, 5.75, 4.7], [1.58, 4.41, 10.55], [3.28, 13.36, 0.97], [12.29, 0.36, 5.85], [4.51, 8.57, 12.2], [1.78, 12.58, 7.33], [9.96, 9.24, 2.84], [4.25, 9.19, 7.43], [3.69, 2.57, 2.88]], "Ge": [[11.72, 11.03, 7.98], [0.39, 5.8, 6.59], [0.96, 11.35, 2.61], [8.42, 10.94, 3.79], [8.23, 13.08, 5.23], [4.16, 6.31, 4.24], [1.26, 2.65, 8.65], [3.48, 3.88, 5.01], [5.29, 3.86, 12.85], [13.62, 3.65, 0.81], [7.95, 2.19, 1.67], [9.86, 13.47, 1.92], [3.62, 3.52, 7.67], [12.46, 6.13, 11.87], [3.41, 5.34, 12.1], [13.4, 10.19, 5.02], [2.79, 7.92, 9.17], [11.8, 0.7, 11.45], [0.34, 7.66, 13.47], [0.46, 8.92, 2.05], [8.43, 3.71, 7.48], [10.46, 2.51, 12.65], [5.49, 2.32, 1.18], [7.53, 7.3, 6.09], [5.36, 8.2, 5.43]], "Se": [[8.85, 7.09, 2.52], [5.89, 13.48, 4.7], [8.06, 11.91, 1.63], [2.76, 5.9, 7.53], [1.88, 7.58, 3.73], [11.06, 5.7, 5.39], [6.28, 9.3, 0.09], [12.89, 1.64, 1.64], [4.79, 2.58, 10.87], [10.4, 8.99, 0.24], [6.05, 9.77, 3.66], [8.65, 6.55, 11.89], [11.34, 2.19, 4.55], [11.16, 0.76, 7.96], [7.29, 1.46, 7.88], [12.52, 5.47, 1.86], [11.48, 11.77, 5.43], [3.62, 10.48, 10.91], [2.97, 10.9, 1.07], [9.09, 9.1, 6.34], [12.19, 8.5, 3.55], [1.02, 3.99, 4.88], [1.83, 13.64, 12.55], [12.94, 4.02, 8.02], [7.98, 9.64, 10.38], [6.18, 10.86, 7.86], [8.92, 0.75, 13.49], [6.89, 12.99, 11.09], [10.9, 12.06, 11.09], [0.13, 9.73, 11.95], [8.89, 4.25, 1.02], [6.78, 6.59, 8.23], [10.82, 6.94, 9.17], [0.43, 6.53, 10.14], [12.98, 8.96, 7.16], [2.51, 0.51, 3.01], [0.96, 0.68, 5.97], [4.72, 6.83, 10.55], [2.93, 10.93, 5.97], [5.35, 5.9, 2.24], [12.45, 11.99, 1.16], [3.79, 0.01, 8.39], [13.37, 3.69, 12.12], [2.87, 7.35, 13.57], [7.76, 3.54, 4.99], [5.43, 0.16, 0.24], [0.25, 11.97, 9.04], [2.25, 4.21, 1.34], [8.74, 3.17, 10.87]]}}, "density": {"method": "The volume that VASP's r²SCAN+rVV10 gave after the learned potential's quench.", "known_error": "It was about 4% under the measured density in 32 chalcogenide glasses and films.", "g_per_cm3": 4.88}, "thermal_conductivity": {"method": "Calculated by the harmonic theory of Allen and Feldman, in r²SCAN+rVV10 without spin, by our plane-wave PAW DFT code. That relaxed the cell's atoms again at its volume, to 0.003 eV/Å, and found its force constants by perturbation theory, at 420 eV and Γ. They were interpolated to 4×4×4 wavevectors, with the long-ranged forces of the Born charges. A mode's diffusivity sums its couplings to the others by the heat flux, and we gave that sum's delta function a Gaussian's standard deviation of 0.47 meV, which is four spacings of the lower half of the modes. The modes have Bose–Einstein statistics, and the structure is frozen at every temperature. Anharmonicity, the long free paths of sound waves, any electrons' heat and a film's interfaces are left out.", "known_error": "It usually reads low, and it failed its check on changes. For about 35 chalcogenide glasses and films at room temperature, it gave a median of about 0.75 of the measured value, and 0.6 to 1.15 for eight in ten. Most bulk selenides read about 0.7, as did Ge₂Sb₂Te₅, the best-measured film, while one laboratory's films and two Te-rich glasses mostly read high. It followed the changes among bulk Ge–Ga–Se glasses, but among like tellurides it did worse than assuming none. Other temperatures are unchecked, and many such glasses soften or crystallise below 600 K.", "at_300_k_w_per_m_k": 0.244, "along_x_y_and_z_at_300_k_w_per_m_k": [0.231, 0.249, 0.252], "by_temperature_w_per_m_k": {"100 K": 0.21, "150 K": 0.229, "200 K": 0.238, "250 K": 0.242, "300 K": 0.244, "400 K": 0.247, "500 K": 0.248, "600 K": 0.248}}, "dielectric_response": {"method": "Perturbation theory in r²SCAN+rVV10 by our DFT code, on one shifted k-point, with the ions' part from the harmonic modes at Γ. One soft mode can dominate that part in a cell.", "known_error": "These weren't checked against measurements, and defect levels in a quenched cell's gap can inflate them. In 99 chalcogenide cells the electronic constant was a median 6% above that of a method in VASP, and the static one 9%. In this cell, the program warned that the k-points may be too few for this response.", "electronic_dielectric_constant": 10.7, "static_dielectric_constant": 17.5, "mean_born_charges_e": {"Ga": 2.41, "Ge": 1.53, "Se": -2.06}}, "run_times": ["r²SCAN+rVV10 relaxation, perturbation theory with a field and Allen–Feldman sums in our DFT code (100 atoms): 2,908 s on 16 vCPUs (AMD EPYC)."]}